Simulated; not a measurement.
{"formula": "ScIrGe", "space_group": "Pnma", "property": "plasma frequency and Fermi velocity", "method": {"name": "r²SCAN", "program": "The DFT code and BoltzTraP2 26.3.1", "known_error": "In our tests on 28 metals, its plasma frequencies missed the measured ones by 13% in the median and were mostly too high, most of all in the magnets Fe and FeSn, at 1.7 and 2.6 times the measured."}, "notes": ["BoltzTraP2 interpolated the bands from 189 irreducible k-points. The sums over the Fermi surface are at 300 K, without spin–orbit coupling. The plasma frequency is Drude's, unscreened. All electrons are taken to have one mean free path λ, which isn't calculated. Correlations that make electrons heavier are left out."], "structure": {"cell": {"a": 6.491, "b": 4.131, "c": 7.453}, "sites": [["Sc", "4c", 0.0143, 0.25, 0.1895], ["Ir", "4c", 0.1621, 0.25, 0.5576], ["Ge", "4c", 0.283, 0.25, 0.8785]], "relaxed_in": "r²SCAN", "starting_structure": "a calculated one from the Materials Project"}, "values": {"plasma_frequency_eV": 1.82, "rms_fermi_velocity_1e5_m_per_s": 2.93, "resistivity_times_mean_free_path_1e-16_ohm_m2": 46.6, "lowest_plasma_frequency_eV": 1.45, "highest_plasma_frequency_eV": 2.06, "resistivity_times_mean_free_path_along_best_axis_1e-16_ohm_m2": 40.3, "resistivity_times_mean_free_path_along_worst_axis_1e-16_ohm_m2": 62.9}, "ground_state": {"method": "r²SCAN", "program": "dft", "energy_above_hull_meV_per_atom": 0, "magnetic_order": "none"}, "notes_on_the_results": {"notes": ["The plasma frequency is 2.06 eV along c, 1.90 along b and 1.45 along a, with a root mean square of 1.82.", "The resistivity times λ is 40.3 × 10⁻¹⁶ Ω m² along b, 42.3 along c and 62.9 along a, with a harmonic mean of 46.6."]}, "run_times": {"this_property": ["r²SCAN single point with band energies, 3 runs (12 atoms, 224 k-points): from 9 s (bands at 75 k-points) to 17 s (bands at 320 k-points) on 16 vCPUs, summing to 38 s.", "BoltzTraP2, band interpolation and Boltzmann transport, 2 runs (12 atoms, 5 bands): 2 s (75 irreducible k-points) and 2 s (189 irreducible k-points) on 4 vCPUs (AMD EPYC).", "Together these used 10 vCPU-minutes."]}}